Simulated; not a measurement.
{"formula": "TiNi4Pt7", "space_group": "P-1", "property": "relaxed structure and formation energy", "method": {"name": "r²SCAN", "program": "dft", "known_error": "On magnetic metals in our tests, it missed measured formation enthalpies by 0.08 eV per atom and volumes by 2% on average. Its competing phases and elements may have used any of our builds. Put on one zero, their energies agreed within 0.13 meV per atom in nine of ten, but about one magnetic run in fifty ended in another state."}, "notes": ["A learned potential took the relaxation's first steps, and DFT finished it. No distortion of lower symmetry was looked for, except any that an order of spins or orbitals brings, so the crystal may be unstable against one.", "The values with spin–orbit coupling rest on a further run, with no atom moved and the spins started along c. All the others leave it out.", "The hull is built from a list of measured and predicted phases of these elements, in the same method. Most of those were relaxed by a learned potential and then loosely by DFT, which in a few left the potential's cell as it was.", "In our tests the cohesive energies of 22 transition metals missed by 0.4 eV per atom on average, and a compound carries its elements' errors in proportion.", "The states at the Fermi level are averaged over about 0.1 eV.", "A label such as Ni1 counts that element's sites, in the structure's order.", "The formation energy is relative to ω-Ti (lower in r²SCAN than its usual form), ferromagnetic fcc Ni and fcc Pt.", "Our list of phases has no other structure of this formula, so none was compared.", "r²SCAN can give a metal moments that are too large, or that the real one lacks, and can choose the wrong order."], "structure": {"cell": {"a": 4.73, "b": 5.378, "c": 7.106, "alpha": 77.36, "beta": 71.15, "gamma": 88.88}, "sites": [["Ti", "1a", 0, 0, 0], ["Ni", "2i", 0.1695, 0.4161, 0.3354], ["Ni", "2i", 0.3453, 0.8336, 0.6644], ["Pt", "1c", 0, 0.5, 0], ["Pt", "2i", 0.1627, 0.9175, 0.341], ["Pt", "2i", 0.3206, 0.3324, 0.6651], ["Pt", "2i", 0.4897, 0.7488, 1.0002]], "relaxed_in": "r²SCAN", "before_relaxation": {"source": "a calculated one from the Alexandria database", "space_group": "P-1", "cell": {"a": 4.754, "b": 5.426, "c": 7.162, "alpha": 77.75, "beta": 71.13, "gamma": 89.07}, "sites": [["Ti", "1a", 0, 0, 0], ["Ni", "2i", 0.1678, 0.4169, 0.3353], ["Ni", "2i", 0.3427, 0.8317, 0.6656], ["Pt", "1c", 0, 0.5, 0], ["Pt", "2i", 0.1642, 0.9186, 0.3397], ["Pt", "2i", 0.3221, 0.3314, 0.6647], ["Pt", "2i", 0.4923, 0.7495, 0.9989]]}}, "values": {"formation_energy_eV_per_atom": -0.305, "energy_above_hull_meV_per_atom": 89, "cohesive_energy_eV_per_atom": 5.56, "band_gap_eV": 0.0, "states_at_fermi_level_per_eV_per_atom": 0.88, "unenhanced_sommerfeld_coefficient_mJ_per_K2_per_mol_of_atoms": 2.08, "density_g_per_cm3": 16.42, "volume_Å3_per_atom": 13.89, "magnetic_order": "ferromagnetic", "kind_of_order_is_decided_in_this_method": true, "net_moment_μB_per_formula_unit": 4.46, "formation_energy_with_spin_orbit_eV_per_atom": -0.295, "band_gap_with_spin_orbit_eV": 0.0, "states_at_fermi_level_with_spin_orbit_per_eV_per_atom": 0.94, "dimensions_of_bonding": 3, "is_polar": false, "nearest_neighbours_Å": {"Ni–Pt": 2.61, "Ni–Ni": 2.62, "Ti–Pt": 2.66}, "neighbours": {"Ti": "10 Pt at 2.66 to 2.79 Å and 2 Ni at 2.74 Å [cuboctahedron]", "Ni1": "9 Pt at 2.61 to 2.79 Å and 3 Ni (1 at 2.64, 1 at 2.70 and 1 at 2.80 Å) [cuboctahedron]", "Ni2": "3 Ni (1 at 2.62, 1 at 2.64 and 1 at 2.80 Å), 8 Pt at 2.63 to 2.73 Å and 1 Ti at 2.74 Å [cuboctahedron]", "Pt1": "2 Ti at 2.69 Å, 4 Ni at 2.70 Å and 6 Pt (2 at 2.70, 2 at 2.71 and 2 at 2.74 Å) [cuboctahedron]", "Pt2 and Pt3": "5 Pt at 2.62 to 2.76 Å, 6 Ni at 2.61 to 2.79 Å and 1 Ti at 2.66 to 2.72 Å [cuboctahedron]", "Pt4": "3 Ni (1 at 2.63, 1 at 2.66 and 1 at 2.73 Å), 2 Ti at 2.66 and 2.79 Å and 7 Pt at 2.68 to 2.75 Å [cuboctahedron]"}, "lowest_mixture_of_other_formulas": [{"formula": "NiPt", "space_group": "P4/mmm", "share_of_atoms": 0.667, "formation_energy_eV_per_atom": -0.132, "structure_is_from": "the Materials Project"}, {"formula": "TiPt3", "space_group": "P6_3/mmc", "share_of_atoms": 0.333, "formation_energy_eV_per_atom": -0.919, "structure_is_from": "the Materials Project"}], "energy_above_that_mixture_meV_per_atom": 89}, "run_times": {"relaxation_and_ground_state": ["The learned potential PET-OMat, first guess at the structure, which DFT may not use (12 atoms): 8 s on 4 vCPUs (Intel Xeon).", "r²SCAN single point (12 atoms, 60 k-points, spin-polarised): 44 s on 4 vCPUs (Intel Xeon).", "r²SCAN single point, 42 runs: from 11 s (12 atoms, 240 k-points, spin-polarised, light settings) to 4.0 min (24 atoms, 108 k-points, spin-polarised, light settings) on 16 vCPUs, summing to 41 min.", "r²SCAN relaxation, 2 runs (spin-polarised): 85 s (12 atoms, 240 k-points, 5 steps) and 1.8 min (24 atoms, 128 k-points, 4 steps) on 16 vCPUs (Intel Xeon).", "r²SCAN single point with band energies, 2 runs (12 atoms, 540 k-points, bands at 290 k-points, spin-polarised): 66 s to 2.6 min each on 16 vCPUs (Intel Xeon).", "r²SCAN single point with density of states (12 atoms, 128 k-points, 1,024-point k-mesh for the density of states, spin-polarised): 26 s on 16 vCPUs (Intel Xeon).", "r²SCAN+SOC single point with density of states (12 atoms, 128 k-points, 1,024-point k-mesh for the density of states): 3.4 min on 16 vCPUs (Intel Xeon).", "Together these used 14 vCPU-hours."]}}